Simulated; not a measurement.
{"fragment": "CH2OH", "formula": "CH3O", "covered_by": "CO*, 4 in the cell, or 3.9 a nm²", "face": "Ir(111)", "about": "Part of a network of reactions for the thermal atomic layer deposition of Ir on itself. The slab was cut from the crystal at rev-vdW-DF2's lattice (a = 3.859 Å), and is 11.1 Å thick, with its lowest 67% of atoms held. In rev-vdW-DF2's tests of this slab with Cl, CO and an adatom, a finer k-mesh than the energies' moved an energy of adsorption by up to 0.02 eV (1.0%), a wider cell (where the site was the same) by 0.05 eV (2.3%), and more held layers by 0.06 eV (2.9%), where the percentages are of those energies' mean size.", "method": "Plane-wave PAW DFT in our DFT code. rev-vdW-DF2 made the structures and vibrations, from starts that learned potentials proposed, and r²SCAN+rVV10, optB88-vdW and RPBE are single points on those structures. optB88-vdW is close kin to rev-vdW-DF2, so their agreement shows little. RPBE has no dispersion, so it binds large fragments too weakly, to the slab and to each other. A star marks what is adsorbed. Energies are electronic, with no zero-point energy unless they say so. PET-MAD ran with D3 dispersion. The slab is Ir96, with its lowest 64 atoms held, in a cell of 1.03 nm² by 27.5 Å, with a dipole correction. Its k-mesh is 2×2 shifted for structures and 3×3 shifted for energies, which are extrapolated from a Gaussian smearing of 0.2 eV. Each energy had a search for lower electronic states. rev-vdW-DF2's also tested for a magnet, and the other methods have spin only where it found one. In a bond or a structure the slab's atoms are marked (s) and the layer's (l), and z is from the slab's highest atom under the layer alone. Atoms count as bonded within 1.22 times the sum of their covalent radii plus 0.1 Å, and hollows of different stacking aren't told apart. Wavenumbers are with the slab held still, so by the reduced mass the stretch of a bond to one of its atoms is too low, by up to about half where that atom is much the lighter. The layer is held still too, so the stretch of a heavy atom's bond to one of its light atoms can be several times too low. The layer's copies are spectators, and whatever the equation names is added to them. Every structure has that same count, which stay whole on the slab but are arranged anew, and its energy is taken against the layer alone, as its own search arranged it, which needn't be the lowest way. What is added can squeeze the spectators into the rest of a small cell, which can cost more than on a wide face at this coverage. Only a metal atom that is added, bare or in a complex, may bond to spectators, and not if one of its ligands is their like. Any other bond to one counts as another species, and so as another step. Whether such a layer would form, or last at a process's temperature, isn't tested here.", "the_layer_alone_in_rev-vdW-DF2": {"copies_by_their_bonds": {"C to 1 Ir": 4}}, "known_errors": ["Against 9 binding energies of H, O and small molecules on Ru, Rh and Ir, derived from measurements, the mean absolute error was 0.33 eV (29% of the mean size) in rev-vdW-DF2, 0.49 (43%) in r²SCAN+rVV10, 0.33 (29%) in optB88-vdW and 0.29 (25%) in RPBE. In rev-vdW-DF2, all of them were too strong. RPBE's error is mostly that of NH₃ and two alkanes, which it binds too weakly or not at all. In rev-vdW-DF2, 7 differences between them of over 0.2 eV (0.61 on average) were 25% off, and 100% had the right sign. So rev-vdW-DF2 missed our pass mark (0.2 eV and 25%, with differences under 50% off and 85% right in sign). Trends between faces are barely tested. No measured case had a halogen, a precursor or a large ligand, or was on Mo or a compound.", "That check is of clean faces. Among spectators only two values were checked, water's binding among O on Ru and CO's barrier to burning among O on Rh (with 0.44 of a layer, against the measured 0.5), and the mean absolute error was 0.18 eV (20% of the mean size) in rev-vdW-DF2, 0.33 (37%) in r²SCAN+rVV10, 0.18 (21%) in optB88-vdW and 0.27 (30%) in RPBE. These are too few for a pass.", "A lower arrangement may exist. A fragment that is no step's reactant has seldom had such a start.", "Of 161 random states and tops on covered faces, a search twice as long from another seed found one lower by over 0.1 eV for 29 (18%), by 1.12 eV at most, and only a higher one for 25. It found one for 1 of the 2 that had none.", "In 14 random cases with no spin in the narrower cells, VASP's r²SCAN+rVV10 gave the saddles' heights over their two ends within 0.008 eV of this program's on average (1.0% of their mean size), and 0.04 eV at worst."], "search": "The learned potential PET-MAD relaxed 72 starts, and then 32 changes to the lowest. Another learned potential relaxed the lowest again. DFT relaxed 4 of the proposed structures.", "reaction": "CH4(g) + H2O(g) → CH2OH* + 1.5 H2(g)", "its_energy_eV": {"covered": {"rev-vdW-DF2": 0.92, "r²SCAN+rVV10": 0.83, "optB88-vdW": 0.91, "RPBE": 1.93, "range": "1.10 eV, 96% of their mean size (0.09 eV without RPBE)", "signs": "agree"}, "clean": {"rev-vdW-DF2": 0.74, "r²SCAN+rVV10": 0.68, "optB88-vdW": 0.73, "RPBE": 1.61}}, "rise_from_the_clean_face_eV": {"rev-vdW-DF2": 0.17, "r²SCAN+rVV10": 0.15, "optB88-vdW": 0.17, "RPBE": 0.32, "range": "0.17 eV, 84% of their mean size (0.02 eV without RPBE)", "signs": "agree"}, "in_rev-vdW-DF2": {"bonded": "C to 1 Ir; O to 1 Ir", "bonded_on_the_clean_face": "C to 1 Ir; O to 1 Ir", "bonds_to_the_slab_Å": {"C1–Ir(s)": [2.1], "O4–Ir(s)": [2.25]}, "own_bonds_Å": {"C1–H2": 1.1, "C1–H3": 1.1, "C1–O4": 1.48, "O4–H5": 0.98}, "bader_charge_e": -0.07, "bader_charges_e": {"C1": 0.25, "H2": 0.05, "H3": 0.04, "O4": -0.98, "H5": 0.57}, "work_function_eV": {"the_layer_alone": 5.99, "with_it": 5.59}, "wavenumbers_cm-1": "128 153 176 318 540 551 704 794 1070 1176 1265 1398 2956 3033 3560", "to_the_nearest_spectators_Å": ["O4–C(l) 3.19", "C1–C(l) 3.28", "H5–C(l) 3.79"], "structure_Å": "C1 0.00 0.00 1.88; H2 0.70 -0.70 2.35; H3 -0.94 0.05 2.45; O4 0.66 1.32 1.96; H5 -0.01 1.99 2.22; Ir(s) -0.33 -0.48 -0.13; Ir(s) 1.00 1.83 -0.21; C(l) 3.81 1.83 1.84; C(l) -1.49 -2.92 1.81; C(l) -3.07 4.18 1.84"}, "run_times": ["a search for a fragment's layers with the learned potential PET-MAD (136 atoms): 3,047 s on 16 vCPUs (AMD EPYC).", "anneals by molecular dynamics, and relaxations with a learned potential, and not DFT (104 atoms): 102 s on one shared H100.", "relaxations with a learned potential, and not DFT, 2 runs (104 to 109 atoms): 1 s each on one shared H100.", "rev-vdW-DF2 relaxation of a slab in our DFT code, 9 runs (104 to 109 atoms): 62 to 934 s each on 16 vCPUs (AMD EPYC, Intel Xeon).", "rev-vdW-DF2 single point on a slab in our DFT code, with a search for lower electronic states, 3 runs (104 to 109 atoms): 61 to 840 s each on 16 vCPUs (AMD EPYC, Intel Xeon).", "a search for a fragment's poses with the learned potential PET-MAD (101 atoms): 215 s on 16 vCPUs (AMD EPYC).", "a search for a fragment's poses among spectators with the learned potential PET-MAD (109 atoms): 623 s on 16 vCPUs (Intel Xeon).", "r²SCAN+rVV10 single point on a slab in our DFT code, with a search for lower electronic states, 2 runs (104 to 109 atoms): 226 to 244 s each on 16 vCPUs (AMD EPYC).", "optB88-vdW single point on a slab in our DFT code, with a search for lower electronic states, 2 runs (104 to 109 atoms): 69 to 86 s each on 16 vCPUs (AMD EPYC).", "RPBE single point on a slab in our DFT code, with a search for lower electronic states, 2 runs (104 to 109 atoms): 55 to 225 s each on 16 vCPUs (AMD EPYC, Intel Xeon).", "rev-vdW-DF2 force constants of an adsorbate by finite differences in our DFT code (109 atoms): 1,540 s on 16 vCPUs (Intel Xeon)."]}